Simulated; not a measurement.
{"what": "Modifying a surface, as before an etch: added HCl, on bare bixbyite In₂O₃(111)", "coverage": "12 HCl molecules in the cell, which is 6.8 per nm², or 12 for each (1×1) cell of the unreconstructed face", "series": "The coverage changes, through 1, 3, 6, 9, 12 and 18 in the cell.", "method": "Plane-wave PAW DFT in our DFT code, with a smooth cutoff centred on 570 eV, a Γ-centred 2×2 mesh, a dipole correction, and Gaussian smearing of 0.02 eV, extrapolated to zero. Slabs and gases were relaxed in r²SCAN+rVV10. RPBE, rev-vdW-DF2 and HSE06 are single points on the r²SCAN+rVV10 structures and lattice, and of those only rev-vdW-DF2 has dispersion. The cell keeps the untreated lattice, so a modified layer can be strained. Energies have no zero-point, thermal or spin–orbit terms, and none is a barrier. Each slab's energy had a search for lower electronic states, spin-polarised ones included (a lighter one in HSE06). Each gas is the lowest of a few shapes, in each functional's own lowest spin, which needn't be the measured ground state.", "starting_surface": "In₄₈O₇₂, over 177.7 Å². The slab was cut from the bulk crystal, with 3 trilayers, of which the lowest is held. Its back is bare and relaxed.", "search": "Basin hopping with short anneals, on the learned potentials PET-MAD-XS and PET-MAD-S (1.6), which have no spin, tried 12,284 structures, with the added atoms on the surface, in its bonds and beneath it. From the lowest, 200 more were tried on another learned potential. The lowest structures at a neighbouring coverage (after a further search) and with other added elements were also tried here, first on a learned potential. The structure shown was missed by this coverage's own search, and made from the lowest with another element in the added one's place. The surface's own atoms could move, but none was added or lost. A structure didn't count if a molecule had come off (but for a hydride that hydrogen bonds hold), if two like added atoms had bonded, if one lay among the held atoms, or if it stood over 6 Å above the starting top. DFT calculated 21 of them and relaxed 17, with PET-MAD-S choosing the optimiser's steps. The lowest in this cell needn't be the real surface's form, nor one that it can reach.", "known_errors": "This surface's values haven't been checked against measurements. On elemental metals, r²SCAN+rVV10 overbound 14 measured adatoms by a mean 12% of their bonds (0.41 eV), and RPBE erred by 5%. Against nine measured enthalpies of reactions among main-group gases, the bare electronic energies were off by a mean 2% (0.16 eV) in r²SCAN+rVV10, 8% in RPBE, 5% in rev-vdW-DF2 and 2% in HSE06. Against four of tungsten's fluorides, which also lack spin–orbit coupling, r²SCAN+rVV10 overbound by a mean 7% (0.9 eV). Removal energies haven't been checked against measurements, and aren't etch rates. They can jump by several eV between coverages, with how well the hole heals. Of about 1,600 whose remaining atoms another calculation also reached, a fifth were over 10% lower with the rest in its lowest known form. RPBE's removal energies can be far below the others'. In one test each on Si, TiN and HfO₂, relaxing the slabs in RPBE at its own volume raised them by 1, 5 and 19% (up to 0.65 eV), which closed under a fifth of that difference. A second search, twice as hard and from another seed, ended over 0.05 eV a cell above or below the first in 3 of 78 plain overlayers, and in 33 of 76 rebuilt layers. Those 33 differed by a median 3% of the mean reaction energy (0.04 eV), and four by over 10%. On the same structures and one k-point, VASP differed from our DFT code by a mean 0.7% in both 173 reaction energies (0.01 eV) and 100 removal energies (0.03 eV). Lower structures can still have been missed. A rebuilt layer's shift of levels depends on the structure that its search ended in, which all the methods share. In 76 such layers a second search moved it by a mean 22% (0.24 eV) in r²SCAN+rVV10, and by up to 2 eV, with a change of sign. It moved 78 plain overlayers' shifts by a mean 4%, and seven of those by 0.05 to 0.5 eV.", "lowest_structure_in_r²SCAN+rVV10": "Back bonds broken in the cell: 10. Added atoms that lie beneath a neighbour, other than H on N, O or a halogen: 1. Atoms other than H, N, O, S and halogens that lie over 1.2 Å from the starting places that they best match: 2 In (up to 5.8 Å; 2 lifted by over 1.5 Å, and at most 3.7). Still whole: 0 of the 12 HCl. New bonds among the surface's own atoms: 2 In–O.", "reaction_energies_eV (negative is downhill)": [{"reaction": "HCl(g) → HCl(surface, split or whole)", "mean_from_the_starting_surface": {"r²SCAN+rVV10": -1.66, "RPBE": -1.04, "rev-vdW-DF2": -1.45, "HSE06": -1.44}, "methods_on_its_sign": "they agree", "mean_from_9_to_12_in_the_cell": {"r²SCAN+rVV10": -1.09, "RPBE": -1.28, "rev-vdW-DF2": -1.15, "HSE06": -1.27}}], "taking_off_an_atom": {"about": "The energy to take one atom of the surface into the gas, alone or with ligands from within 5 Å. PET-MAD-S ranked up to 12 unlike atoms that have enough within that reach, mostly with only their own and the nearest others, and DFT relaxed what the easiest of those left behind. That had no further search, so each value is an upper bound on its reaction's energy in this cell. A lone atom was taken from a modified site. Bonds and moves are net changes, since a like atom can drop into the hole. Only these products were tried.", "from_this_surface": [{"leaves_as": "InCl₃(g)", "its_unpaired_electrons_in_r²SCAN+rVV10": 0, "energy_eV": {"r²SCAN+rVV10": 2.17, "RPBE": 0.79, "rev-vdW-DF2": 1.85, "HSE06": 1.39}, "methods_on_the_sign": "they agree", "bonds_cut": {"In–O": 1}, "its_ligands": "It had 3 of its 3 ligands already.", "atoms_tried": 10, "largest_move_of_the_rest_Å": 0.76}, {"leaves_as": "H₂O(g)", "its_unpaired_electrons_in_r²SCAN+rVV10": 0, "energy_eV": {"r²SCAN+rVV10": 1.38, "RPBE": 1.04, "rev-vdW-DF2": 1.24, "HSE06": 1.22}, "methods_on_the_sign": "they agree", "bonds_cut": {"In–O": 3, "O–H": 2}, "net_bonds_gained_by_the_rest": {"In–Cl": 2, "In–O": 1}, "its_ligands": "It had none of its 2 ligands, and took 2 from other atoms.", "atoms_tried": 11, "largest_move_of_the_rest_Å": 3.3, "with_the_rest_in_its_lowest_known_form": {"about": "Another calculation reached a lower structure of the remaining atoms, by taking H₂O off the surface with added HCl (12 in the cell), in another structure of that surface. Getting there from this one may take several hops, which weren't calculated.", "energy_eV": {"r²SCAN+rVV10": 1.18, "RPBE": 0.89, "rev-vdW-DF2": 1.03, "HSE06": 1.03}}}]}, "the_modified_layer": {"about": "All in r²SCAN+rVV10, as means over each group. For the surface's own atoms, two numbers are the values before and after the modification. Bonds are judged by distance. A back bond joins two of the starting surface's atoms, other than H and terminal groups, and counts as broken once it's 25% longer or another atom has gone into it. ICOHP (more negative for a stronger covalent bond, and not a bond energy) and the bond order ICOBI come from our DFT code's own, still provisional projection, and compare only between bonds of the same elements. Bader's charges are left out where their basins are in doubt. Löwdin's depend on the projection, and show only trends.", "added_atoms": [{"atoms": "6 Cl, bonded to 1 In", "height_over_those_Å": 0.68, "Bader_charge_e": -0.6, "Löwdin_charge_e": -0.32, "Cl–In": {"length_Å": 2.365, "range_Å": [2.3, 2.43], "ICOHP_eV": -5.43, "ICOBI": 0.78}}, {"atoms": "2 Cl, bonded to 3 In", "height_over_those_Å": 1.8, "Bader_charge_e": -0.64, "Löwdin_charge_e": -0.26, "Cl–In": {"length_Å": 2.803, "range_Å": [2.64, 2.94], "ICOHP_eV": -2.24, "ICOBI": 0.33}}, {"atoms": "2 Cl, bonded to 2 In", "height_over_those_Å": 1.76, "Bader_charge_e": -0.64, "Löwdin_charge_e": -0.25, "Cl–In": {"length_Å": 2.635, "range_Å": [2.58, 2.68], "ICOHP_eV": -3.06, "ICOBI": 0.42}}, {"atoms": "1 Cl, bonded to 1 In, with at least one of those over 0.6 Å above it", "height_over_those_Å": -0.71, "Bader_charge_e": -0.63, "Löwdin_charge_e": -0.35, "Cl–In": {"length_Å": 2.397, "ICOHP_eV": -4.92, "ICOBI": 0.7}}, {"atoms": "1 Cl, held by hydrogen bonds alone", "Bader_charge_e": -0.72, "Löwdin_charge_e": -0.51}, {"atoms": "12 H, bonded to 1 O", "height_over_those_Å": 0.8, "Bader_charge_e": 0.61, "Löwdin_charge_e": 0.39, "H–O": {"length_Å": 0.981, "ICOHP_eV": -9.07, "ICOBI": 0.74}}], "lowest_and_highest_added_atom_over_the_starting_top_Å": [-2.06, 4.84], "mean_distance_to_the_nearest_like_added_atom_Å": {"H": 2.76, "Cl": 3.7}, "the_surface's_atoms": [{"atoms": "7 In, bonded to 1 Cl of the added atoms", "rise_Å": 0.12, "Bader_charge_e": [1.89, 1.95], "change_of_Löwdin_charge_e": -0.05, "back_bonds_an_atom": {"before": 5.0, "kept": 5.0}, "kept_back_bonds": {"to": "O", "length_Å": [2.149, 2.182], "ICOHP_eV": [-3.83, -3.48], "ICOBI": [0.483, 0.413]}}, {"atoms": "2 In, bonded to 2 Cl of the added atoms", "rise_Å": 0.11, "Bader_charge_e": [1.9, 1.92], "change_of_Löwdin_charge_e": -0.1, "back_bonds_an_atom": {"before": 5.0, "kept": 4.5, "broken": 0.5}, "kept_back_bonds": {"to": "O", "length_Å": [2.151, 2.205], "ICOHP_eV": [-3.78, -3.24], "ICOBI": [0.476, 0.389]}}, {"atoms": "2 lifted In, bonded to 3 Cl of the added atoms", "rise_Å": 3.33, "Bader_charge_e": [1.91, 1.73], "change_of_Löwdin_charge_e": -0.25, "back_bonds_an_atom": {"before": 5.0, "kept": 0.5, "broken": 4.5, "new": {"O": 0.5}}, "kept_back_bonds": {"to": "O", "length_Å": [2.146, 2.107], "ICOHP_eV": [-4.16, -3.83], "ICOBI": [0.547, 0.472]}}, {"atoms": "11 O, bonded to 1 H of the added atoms", "rise_Å": 0.07, "Bader_charge_e": [-1.26, -1.28], "change_of_Löwdin_charge_e": 0.06, "back_bonds_an_atom": {"before": 3.2, "kept": 2.6, "broken": 0.5}, "kept_back_bonds": {"to": "In", "length_Å": [2.148, 2.216], "ICOHP_eV": [-4.0, -3.18], "ICOBI": [0.504, 0.372]}}, {"atoms": "1 lifted O, bonded to 1 H of the added atoms", "rise_Å": 1.77, "Bader_charge_e": [-1.26, -1.27], "change_of_Löwdin_charge_e": 0.03, "back_bonds_an_atom": {"before": 3.0, "kept": 1.0, "broken": 2.0, "new": {"In": 1.0}}, "kept_back_bonds": {"to": "In", "length_Å": [2.146, 2.107], "ICOHP_eV": [-4.16, -3.83], "ICOBI": [0.547, 0.472]}}], "broken_back_bonds_in_the_cell": 10, "held_by_hydrogen_bonds_alone": {"Cl⁻": 1}}, "levels_eV": {"about": "The edges are the highest filled and lowest empty levels on the mesh, from the vacuum over the top face. The whole slab's are often states of its untreated back, so the upper half's take only levels with a third or more of their weight above about the starting slab's middle, and can jump by 1 eV or more as a level crosses that share. They are a thin slab's, which may be surface states, and aren't the bulk's ionisation energy or electron affinity.", "edges": {"r²SCAN+rVV10": {"before": {"whole_slab": [-6.5, -5.09], "upper_half": [-6.5, -5.09]}, "after": {"whole_slab": [-8.05, -6.49], "upper_half": [-8.14, -5.2]}}, "HSE06": {"before": {"whole_slab": [-7.18, -4.8], "upper_half": [-7.18, -4.8]}, "after": {"whole_slab": [-8.78, -6.31], "upper_half": [-8.78, -4.97]}}}, "rise_of_the_vacuum_level_over_the_held_atoms'_potential": {"r²SCAN+rVV10": 1.59, "RPBE": 1.64, "rev-vdW-DF2": 1.45, "HSE06": 1.72}}, "other_structures": {"others_that_r²SCAN+rVV10_relaxed_to_within_0.01_to_0.2_eV_a_cell": 0, "some_with_other_sites_or_bonds (which needn't be the next lowest)": [{"r²SCAN+rVV10_energy_above_this_one_eV_a_cell": 0.33, "added_atoms": "12 H bonded to 1 O; 5 Cl bonded to 1 In; 4 Cl bonded to 2 In; 3 Cl bonded to 2 In, with at least one of those over 0.6 Å above it. Broken bonds of the surface's own: 10."}, {"r²SCAN+rVV10_energy_above_this_one_eV_a_cell": 0.59, "added_atoms": "12 H bonded to 1 O; 6 Cl bonded to 2 In; 5 Cl bonded to 1 In; 1 Cl bonded to 3 In. Broken bonds of the surface's own: 11. New ones: 1."}, {"r²SCAN+rVV10_energy_above_this_one_eV_a_cell": 1.04, "added_atoms": "12 H bonded to 1 O; 8 Cl bonded to 1 In; 3 Cl bonded to 2 In; 1 Cl bonded to 3 In. Broken bonds of the surface's own: 0."}]}, "structure": {"about": "Relaxed in r²SCAN+rVV10, in Cartesian Å, and without its 40 deepest atoms.", "cell": [[14.324, 0.0, 0.0], [-7.162, 12.405, 0.0], [0.0, 0.0, 27.0]], "added": ["Cl 7.33 5.60 14.79", "Cl 1.10 1.46 12.81", "Cl 7.55 10.11 12.59", "Cl -2.90 11.51 12.44", "Cl 4.98 7.83 12.31", "Cl 4.82 4.04 12.08", "Cl 10.48 4.56 11.71", "H 8.52 5.72 11.55", "H 5.64 11.24 10.98", "H 0.09 1.88 10.96", "Cl -3.90 8.23 10.79", "Cl 1.99 11.56 10.79", "Cl 1.54 5.02 10.72", "H 6.58 8.29 10.69", "H 10.86 2.59 10.63", "Cl -0.13 8.35 10.56", "H -1.95 11.59 10.51", "H -2.29 4.86 10.47", "H 4.12 1.93 10.34", "H 5.35 4.91 10.15", "H 9.28 4.49 9.96", "Cl 6.61 2.09 9.78", "H 5.63 3.00 7.95", "H 8.93 3.58 7.89"], "others": ["In 6.21 5.86 12.79", "In -5.21 11.79 12.06", "O 7.64 6.03 11.25", "O 5.52 11.40 10.03", "O -5.45 11.45 9.98", "O 0.07 1.90 9.98", "O 3.30 1.56 9.97", "O 11.34 2.05 9.96", "O 6.86 8.38 9.75", "O -1.82 11.56 9.53", "O -1.98 4.97 9.52", "O 5.43 5.54 9.42", "O 3.77 8.21 9.35", "In 8.78 9.42 9.18", "In 10.90 0.14 9.14", "In 7.39 6.25 9.13", "In 1.85 2.93 9.13", "O 9.11 4.89 9.08", "In 0.27 12.39 8.91", "In -3.64 6.35 8.90", "In -7.12 12.37 8.90", "In 3.47 6.17 8.88", "In -0.21 6.08 8.78", "In -1.67 9.50 8.74", "In -1.54 2.94 8.73", "In 2.02 9.14 8.72", "In -3.79 12.25 8.72", "In 5.29 9.50 8.72", "O -1.92 7.45 8.34", "O 0.34 10.33 8.34", "O 1.57 7.02 8.31", "O 8.98 7.54 8.23", "O 3.17 4.17 8.19", "O -3.78 10.14 8.16", "O 0.22 3.96 8.13", "O 9.21 0.74 8.12", "O 3.61 10.69 8.11", "O 7.20 10.42 7.96", "O 12.67 0.89 7.94", "O 1.65 1.01 7.90", "O 7.06 6.05 7.01", "O 5.56 3.09 6.98", "O 8.85 3.30 6.94", "O 6.84 0.10 6.75", "O 10.79 5.89 6.74", "O 3.81 6.45 6.70", "O 12.36 3.36 6.61", "O -3.26 12.38 6.60", "O 5.21 9.04 6.56", "O -1.59 9.52 6.53", "O -0.31 6.20 6.51", "O 1.92 9.05 6.48", "In 3.76 4.29 6.19", "In 8.72 1.15 6.16", "In 8.95 6.98 6.16", "In -2.03 7.39 6.12", "In 0.29 10.46 6.12", "In 1.74 6.94 6.12", "In -3.55 10.30 5.99", "In 0.01 4.15 5.98", "In 3.55 10.36 5.98", "In 7.15 4.18 5.93", "In 6.89 10.20 5.83", "In 12.54 1.34 5.83", "In 2.05 0.86 5.82", "In 5.57 7.10 5.76", "In 5.39 1.25 5.75", "In 10.55 4.04 5.74", "O -5.58 11.16 5.50", "O 0.28 1.97 5.48", "O 5.31 11.67 5.48", "O -3.92 8.29 5.36", "O 1.92 4.86 5.32", "O 1.97 11.66 5.30", "O 3.52 2.37 5.24", "O 10.51 1.86 5.23", "O 7.47 8.19 5.22", "O 7.23 2.23 4.96", "O 5.44 5.01 4.95", "O 8.79 5.17 4.93"]}, "beyond_DFT": {"method": "The RPA is exact exchange and the random-phase approximation's correlation on PBEsol's orbitals, in our DFT code, as single points without spin on the r²SCAN+rVV10 structures, and rSE adds renormalised single excitations. The slabs have one shifted k-point, or 2×2 where that needed a large correction, and 10 Å or more of vacuum, and the response a cutoff of 200 eV, with our DFT code's own corrections for the mesh and that cutoff. A 2×2 mesh moved three such energies by at most 2%, and six with large corrections by 1 to 22% (about 0.02 eV at most). 400 eV moved three on Si(100) by about 1%. These values haven't been checked against measurements.", "k_mesh": "1×1", "reaction": "HCl(g) → HCl(surface, split or whole)", "mean_from_the_starting_surface_eV": {"RPA": -1.4, "RPA+rSE": -1.42}}, "run_times": ["r²SCAN+rVV10 relaxation of the starting surface in our DFT code, with other functionals' single points (120 atoms): 1,735 s on 16 vCPUs (Intel Xeon).", "r²SCAN+rVV10 relaxations of a gas in our DFT code, with other functionals' single points, 3 runs (2 to 4 atoms): 104 to 800 s each on 8 vCPUs (AMD EPYC, Intel Xeon).", "relaxations with the treatment undone, on the learned potential PET-MAD-S (1.6): 31 s on 16 vCPUs (AMD EPYC).", "HSE06 single points in our DFT code, from r²SCAN+rVV10's states (120 atoms): 53 s on one H200.", "basin hopping on the learned potentials PET-MAD-XS and PET-MAD-S (1.6), 3 runs (144 atoms): 4,679 to 5,708 s each on 16 vCPUs (AMD EPYC).", "random changes to structures, with no calculation: 7 s on 4 vCPUs (Intel Xeon).", "relaxations with a learned potential, and not DFT, 3 runs (144 atoms): 2 to 80 s each on one shared H100.", "r²SCAN+rVV10 relaxations of a coverage's candidates in our DFT code, with other functionals' single points, 2 runs (144 atoms): 760 to 4,444 s each on 16 vCPUs (AMD EPYC).", "r²SCAN+rVV10 relaxations of the surfaces that products leave behind, in our DFT code, with other functionals' single points (141 atoms): 2,660 s on 16 vCPUs (AMD EPYC).", "HSE06 single points in our DFT code, from r²SCAN+rVV10's states (144 atoms): 142 s on one H100.", "the RPA on PBEsol's orbitals, in our DFT code, 3 runs (2 to 144 atoms): 12 to 139 s each on one H100."]}